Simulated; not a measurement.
{"formula": "Ca12Al14O33", "space_group": "I-4", "property": "the band gap in LAK, TASK, mTASK or HLE17, semilocal stand-ins for a hybrid", "method": {"name": "a meta-GGA made for gaps, starting from the crystal as relaxed in r²SCAN", "program": "VASP 6.6.1", "settings": {"functional": "mTASK"}, "run_in": "mTASK", "in_general": "Each meta-GGA is self-consistent on the ground state's structure and magnetic order, without spin–orbit coupling. Against measured gaps, our mean signed errors for s–p semiconductors and for insulators over 4.5 eV were: TASK +0.1 and −0.5 eV, mTASK +0.4 and +0.5, LAK −0.2 and −2.4, HLE17 −0.3 and −1.7, and r²SCAN −0.6 and −2.5. All were low for oxides with empty d shells, and TASK averaged −0.7 in oxides and fluorides. VASP gives the levels, and our own scripts find the band edges. Any check in GPAW calls Libxc through a wrapper of our own for LAK and HLE17, and makes some of its PAW files afresh.", "caveats": ["The real crystal has an extra oxide ion in a sixth of its cages, at random. This is an ordered model of it."]}, "structure": {"cell": {"a": 12.002, "c": 11.903}, "sites": [["Ca", "4e", 0, 0, 0.3213], ["Ca", "4f", 0, 0.5, 0.5144], ["Ca", "8g", 0.1113, 0.2468, 0.1227], ["Ca", "8g", 0.1352, 0.7543, 0.6232], ["Al", "2a", 0, 0, 0], ["Al", "2c", 0, 0.5, 0.25], ["Al", "8g", 0.0165, 0.7692, 0.8567], ["Al", "8g", 0.0181, 0.7304, 0.3925], ["Al", "8g", 0.1259, 0.2504, 0.6256], ["O", "2b", 0, 0, 0.5], ["O", "8g", 0.0353, 0.192, 0.7232], ["O", "8g", 0.0373, 0.308, 0.5249], ["O", "8g", 0.058, 0.5972, 0.3411], ["O", "8g", 0.0594, 0.8932, 0.9207], ["O", "8g", 0.0675, 0.3181, 0.9364], ["O", "8g", 0.0691, 0.1938, 0.3068], ["O", "8g", 0.1473, 0.7114, 0.816], ["O", "8g", 0.1534, 0.7797, 0.4273]], "relaxed_in": "r²SCAN", "starting_structure": "a calculated one from the Alexandria database"}, "values": {"band_gap_in_mTASK_in_eV": 4.9, "excess_of_the_least_direct_gap_over_the_band_gap_in_mTASK_in_eV": 0}, "notes_on_the_results": {"notes": ["Band gap in mTASK, by VASP, on the structure that r²SCAN gave: 4.90 eV, direct, at Γ.", "Band gap in r²SCAN itself, by our DFT code in the ground state: 2.26 eV, direct, at Γ."]}, "run_times": {"this_calculation": ["VASP, mTASK ground state and band-edge search (59 atoms, 16 k-points): 34 min on 16 vCPUs (AMD EPYC)."]}}